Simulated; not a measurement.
{"formula": "RbInGa2Cl8", "space_group": "P-3", "property": "orbital make-up of the electronic states", "method": {"name": "r²SCAN+rVV10, with Löwdin's projections of the states", "program": "our DFT code", "known_error": "In our tests on 61 crystals, our DFT code and VASP agreed within 0.05 eV on a centre and 1 point on a share nine times in ten, but another choice of orbitals often changes a share by 10 to 60% of itself, and typically moves a centre by 0.1 eV, or by 0.3 for an early metal's d and 0.7 for a metal's p."}, "notes": ["Our DFT code projects the states on free atoms' orbitals, made orthogonal by Löwdin's method, and our own script averages over energy, so counts and shares are approximate.", "A shell's centre is the mean energy of the middle 80% of its filled states, over all its element's atoms, and its marks are the means around their 10% and 90% points. Its count includes its share of the bonds, so a formally empty shell has one too.", "Energies are from the valence-band top, and states are counted down to −17 eV. A shell may have gaps between its marks, so its centre is a mean and needn't be a level. Weight in a distant band can pull a mark far out, and the centre too.", "The shares of the highest filled and the lowest empty state are means over any states that are degenerate with them. Those within 0.3 eV can differ, since a flatter band nearby can outweigh that state.", "The rest of the states lies in shells that aren't named, such as most elements' outer s, or in no orbital, as between the atoms. Most metals' empty p shells aren't projected on, so their neighbours' counts and shares take in part of that weight.", "These states are calculated without spin–orbit coupling, which would split In 5p and Rb 4p.", "The remaining notes are on the crystal's structure and ground state.", "The gap of a halide in r²SCAN+rVV10 is typically 25 to 35% too narrow, by our tests."], "values": {"filled_shells": {"Rb 4p": {"electrons_per_atom": 6.0, "centre_eV": -9.7, "lower_mark_eV": -9.7, "upper_mark_eV": -9.7}, "In 5s": {"electrons_per_atom": 2.0, "centre_eV": -1.57, "lower_mark_eV": -4.3, "upper_mark_eV": -0.1}, "In 5p": {"electrons_per_atom": 0.7, "centre_eV": null, "lower_mark_eV": null, "upper_mark_eV": -1.9}, "Ga 4s": {"electrons_per_atom": 0.9, "centre_eV": -8.65, "lower_mark_eV": -15.5, "upper_mark_eV": -6.1}, "Ga 4p": {"electrons_per_atom": 1.5, "centre_eV": null, "lower_mark_eV": null, "upper_mark_eV": -3.0}, "Cl 3p": {"electrons_per_atom": 5.4, "centre_eV": -2.43, "lower_mark_eV": -4.5, "upper_mark_eV": -1.5}}, "shares_within_0.3_eV_of_the_valence_band_top_percent": {"In 5s": 53, "Cl 3p": 44, "Ga 4p": 1, "the rest": 2}, "shares_within_0.3_eV_of_the_conduction_band_bottom_percent": {"In 5p": 42, "Ga 4s": 25, "Cl 3p": 19, "Ga 4p": 1, "the rest": 12}, "shares_of_the_highest_filled_state_percent": {"In 5s": 49, "Cl 3p": 48, "Ga 4s": 1, "the rest": 2}, "shares_of_the_lowest_empty_state_percent": {"Ga 4s": 31, "In 5p": 26, "Cl 3p": 20, "the rest": 24}}, "structure": {"cell": {"a": 6.365, "c": 10.41}, "sites": [["Rb", "1a", 0, 0, 0], ["In", "1b", 0, 0, 0.5], ["Ga", "2d", "1/3", "2/3", 0.2147], ["Cl", "2d", "1/3", "2/3", 0.0054], ["Cl", "6g", 0.005, 0.3441, 0.2811]], "relaxed_in": "r²SCAN+rVV10", "starting_structure": "a calculated one from the Alexandria database"}, "ground_state": {"method": "r²SCAN+rVV10", "program": "our DFT code", "energy_above_hull_meV_per_atom": 26, "magnetic_order": "none"}, "notes_on_the_results": {"notes": ["Part of In 5p lies far down, among the s bands, which pull its lower mark down to −15.2 eV, and can pull its centre too, which comes out at −4.95 eV, so neither is given as a value.", "Part of Ga 4p lies far down, among the s bands, which pull its lower mark down to −15.5 eV, and can pull its centre too, which comes out at −7.76 eV, so neither is given as a value.", "The highest energy at which Rb 4p holds most of the states is −9.64 eV, and the next band begins 3.35 eV above that."]}, "run_times": {"this_property": ["Our DFT code, r²SCAN+rVV10 single point with density of states (12 atoms, 75 k-points, 600-point k-mesh for the density of states): 32 s on 16 vCPUs (Intel Xeon)."]}}